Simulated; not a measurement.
{"formula": "Cd4As2Br3", "space_group": "Pa-3", "property": "relaxed structure and ground state", "method": {"name": "BEEF-vdW", "program": "VASP 6.6.1", "in_general": "The crystal is relaxed with density functional theory in VASP, a plane-wave PAW code, using BEEF-vdW, a nonlocal van der Waals functional that was trained on molecules, solids and surfaces, with spin. DFT starts from a learned potential's guess (PET-MAD or PET-OMat) where that lies near the starting structure, and from the starting structure too where the guess goes far. A few collinear magnetic orders are tried wherever a moment survives, and the relaxation keeps the starting symmetry unless such an order lowers it. All this is at 0 K, for perfectly ordered crystals, without zero-point energy, spin–orbit coupling or a Hubbard U. VASP gives the energies, forces and stresses, and our own optimiser moves the atoms and the cell, with the stress corrected for the finite cutoff."}, "structure": {"cell": {"a": 13.064}, "sites": [["Cd", "8c", 0.2225, 0.2225, 0.2225], ["Cd", "24d", 0.0103, 0.7502, 0.4701], ["As", "8c", 0.1069, 0.1069, 0.1069], ["As", "8c", 0.4459, 0.4459, 0.4459], ["Br", "24d", 0.07, 0.7315, 0.6833]], "relaxed_in": "BEEF-vdW", "starting_structure": "a measured one from the Crystallography Open Database", "before_relaxation": {"space_group": "Pa-3", "cell": {"a": 12.625}, "sites": [["Cd", "8c", 0.2197, 0.2197, 0.2197], ["Cd", "24d", 0.0124, 0.7491, 0.4737], ["As", "8c", 0.1024, 0.1024, 0.1024], ["As", "8c", 0.4452, 0.4452, 0.4452], ["Br", "24d", 0.0683, 0.738, 0.6875]]}}, "values": {"volume_Å3_per_atom": 30.96, "density_g_per_cm3": 5.0, "formation_energy_eV_per_atom": -0.536, "band_gap_eV": 0.96, "least_direct_gap_eV": 0.96, "magnetic_order": "none"}, "measured": ["Measured at 150 K: a = 12.625 Å (Kars et al., Acta Crystallographica E, 2014; COD 2239407). The relaxed volume is 10.8% larger. In the measured cell, the relaxed fractional coordinates put every atom within 0.10 Å of its measured place."], "notes_on_the_results": {"notes": ["Relaxed Cd₄As₂Br₃: space group Pa-3, 72 atoms in the primitive cell, 30.96 Å³ per atom, 5.00 g/cm³", "Neighbours: Cd1 has 1 As at 2.62 Å and 3 Br at 2.82 Å [CdAsBr₃, with angles of 90 and 125°]. Cd2 has 2 As at 2.62 and 2.64 Å (141° apart) and 2 Br at 2.90 and 3.06 Å [CdAs₂Br₂, with angles of 83 to 141°]. As1 has 4 Cd at 2.62 Å. As2 has 1 As at 2.45 Å and 3 Cd at 2.64 Å. Br has 3 Cd (1 at 2.82, 1 at 2.90 and 1 at 3.06 Å). The shortest Cd–Cd distance is 3.96 Å.", "Formation energy: −0.536 eV per atom, from hcp Cd (space group P6_3/mmc), grey As (space group R-3m) and solid Br₂ (space group Cmce).", "Magnetism: no moments survive from a start with parallel spins.", "Band gap (BEEF-vdW): 0.96 eV, direct, at Γ."]}, "run_times": {"this_calculation": ["The learned potential PET-MAD, first guess at the structure, which DFT may not use (72 atoms): 17 s on 4 vCPUs (AMD EPYC).", "VASP, BEEF-vdW single point, 3 runs (72 atoms): from 15 min (4 k-points, spin-polarised, light settings) to 25 min (3×3×3 k-mesh) on 32 vCPUs, summing to 63 min.", "The learned potential PET-OMat, finite-difference Hessian to precondition DFT's relaxation (72 atoms): 11 s on 4 vCPUs (AMD EPYC).", "VASP, BEEF-vdW relaxation (72 atoms, 4 k-points, 3 steps): 24 min on 32 vCPUs (AMD EPYC).", "VASP, BEEF-vdW single point with band energies (72 atoms, 3×3×3 k-mesh, bands at 20 k-points): 1.9 h on 32 vCPUs (Intel Xeon).", "Together these used 109 vCPU-hours."]}}